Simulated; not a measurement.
{"formula": "In4SeS5", "space_group": "Pmmn", "property": "Seebeck coefficient against doping and temperature", "of": {"carriers": "electrons"}, "method": {"name": "Boltzmann equation at a constant relaxation time, on r²SCAN's bands with spin–orbit coupling and without rVV10", "program": "The DFT code and BoltzTraP2 26.3.1", "known_error": "In our tests on 18 doped crystals with gaps under 1 eV in r²SCAN, it missed 76 measured coefficients by 24 μV/K in the median, and nine in ten by under 100. Our checks add no k-points between the lines that a note describes, so a value can occasionally be off by several times what they show, above all where many bands cross near an edge, as in a supercell."}, "notes": ["Each mass is that of one parabolic band with as many electrons and the same conductivity or Seebeck coefficient. Those are of the electrons alone, and count the undoped crystal's own among them.", "The values without an axis are for grains of all orientations side by side.", "While one sign of carrier conducts, the coefficient depends on how the relaxation time changes with energy, and not on its length. The second set of values has scattering in proportion to the density of states, which in doped crystals missed measurements by more, nearly always falling short, and sometimes had the wrong sign.", "The highest power factor is sought among the dopings of 10¹⁷ to 10²¹ per cm³ that give the coefficient the carriers' own sign, and leave the Fermi level within 0.5 eV of the gap.", "Doping only moves the Fermi level in the static crystal's bands, which is crude at 10²¹ per cm³. Phonon drag and polarons are left out, and whether the crystal can be so doped or so heated isn't calculated."], "caution": "Some of these results are doubtful; see the notes after them.", "values": {"net_doping_per_cm3": [1e+18, 1e+19, 1e+20, 1e+21], "seebeck_coefficient_microvolt_per_K": {"300 K": [-248, -91, -26, null], "600 K": [-340, -160, -51, null], "900 K": [-377, -210, -77, null]}, "seebeck_coefficient_with_scattering_by_density_of_states_microvolt_per_K": {"300 K": [-199, -54, -5, null], "600 K": [-282, -107, -12, null], "900 K": [-325, -148, -22, null]}, "seebeck_coefficient_by_axis_microvolt_per_K": {"a": {"300 K": [-250, -93, -27, null], "600 K": [-343, -163, -54, null], "900 K": [-390, -214, -80, null]}, "b": {"300 K": [-247, null, -27, null], "600 K": [-340, -160, -54, null], "900 K": [-369, -211, -80, null]}, "c": {"300 K": [-247, -90, -23, null], "600 K": [-337, -157, -46, null], "900 K": [-373, -205, -68, null]}}, "conductivity_over_relaxation_time_1e18_per_ohm_m_s": {"300 K": [0.18, 1.7, 11, null], "600 K": [0.17, 1.5, 11, null], "900 K": [0.17, 1.4, 11, null]}, "conductivity_over_relaxation_time_by_axis_1e18_per_ohm_m_s": {"a": {"300 K": [0.17, 1.6, 11, null], "600 K": [0.16, 1.5, 11, null], "900 K": [0.16, 1.4, 11, null]}, "b": {"300 K": [0.2, 1.8, 12, null], "600 K": [0.18, 1.7, 12, null], "900 K": [0.18, 1.5, 12, null]}, "c": {"300 K": [0.18, 1.6, 10, null], "600 K": [0.16, 1.5, 10, null], "900 K": [0.16, 1.4, 9.5, null]}}, "undoped_seebeck_coefficient_microvolt_per_K": {"600 K": -539, "900 K": -374}, "undoped_seebeck_coefficient_with_scattering_by_density_of_states_microvolt_per_K": {"600 K": -658, "900 K": -421}, "undoped_seebeck_coefficient_by_axis_microvolt_per_K": {"a": {"600 K": -679, "900 K": -465}, "b": {"600 K": -396, "900 K": -300}, "c": {"600 K": -587, "900 K": -377}}, "undoped_conductivity_over_relaxation_time_1e18_per_ohm_m_s": {"600 K": 0.0022, "900 K": 0.058}, "undoped_conductivity_over_relaxation_time_by_axis_1e18_per_ohm_m_s": {"a": {"600 K": 0.0019, "900 K": 0.052}, "b": {"600 K": 0.0026, "900 K": 0.066}, "c": {"600 K": 0.0021, "900 K": 0.056}}, "undoped_carriers_of_each_sign_per_cm3": {"600 K": 1.2e+16, "900 K": 3.5e+17}, "fermi_level_above_the_conduction_band_bottom_eV": {"300 K": [0.0, 0.1, 0.41, null], "600 K": [-0.07, 0.08, 0.4, null], "900 K": [-0.16, 0.04, 0.38, null]}, "conductivity_mass_in_electron_masses": {"300 K": [0.15, 0.17, 0.25, null], "600 K": [0.17, 0.18, 0.26, null], "900 K": [0.19, 0.2, 0.26, null]}, "seebeck_mass_in_electron_masses": {"300 K": [0.14, 0.15, 0.18, null], "600 K": [0.15, 0.16, 0.19, null], "900 K": [0.16, 0.16, 0.19, null]}, "highest_power_factor_over_relaxation_time_1e10_W_per_m_K2_s": {"300 K": 1.5, "600 K": 4.0, "900 K": 7.2}, "doping_at_that_power_factor_per_cm3": {"300 K": 4e+18, "600 K": 1e+19, "900 K": 3e+19}, "seebeck_coefficient_at_that_power_factor_microvolt_per_K": {"300 K": -138, "600 K": -135, "900 K": -135}, "gap_of_these_bands_eV": 0.82}, "structure": {"origin_choice": 2, "cell": {"a": 7.76, "b": 10.235, "c": 6.12}, "sites": [["In", "4e", 0.25, 0.5095, 0.0135], ["In", "4f", 0.0015, 0.25, 0.5058], ["Se", "2a", 0.25, 0.25, 0.7854], ["S", "2b", 0.25, 0.75, 0.2382], ["S", "8g", 0.004, 0.5639, 0.7522]], "relaxed_in": "r²SCAN+rVV10", "starting_structure": "a calculated one from the Alexandria database"}, "ground_state": {"method": "r²SCAN+rVV10", "program": "dft", "energy_above_hull_meV_per_atom": 69, "magnetic_order": "none"}, "notes_on_the_results": {"notes": ["The undoped crystal's own electrons and holes change the coefficient by 10 μV/K or more up to 10¹⁸ per cm³ at 900 K, and the second set's often at heavier doping and lower temperature too. Those values hang on the gap, and on giving electrons and holes the same relaxation time. r²SCAN usually makes a gap too narrow. HSE06 gives these bands a gap of 1.27 eV.", "The bands have a gap of 0.82 eV, against a gap of 0.82 eV without spin–orbit coupling.", "Within 0.3 eV of their bottom, the conduction bands have minima at Γ (one valley).", "The sums count the calculated bands' states within 1.2 eV of the band edges, with BoltzTraP2's limit on the Fermi function's argument (fd._FD_XMAX) set to 60. For the second set, our script finds the mean squared velocity at each energy in bins of 0.005 meV, on up to eight randomly shifted k-meshes.", "BoltzTraP2 interpolated the bands from 590 k-points that symmetry leaves distinct, and misses further points near the edges by about 2 meV. The crystal's lattice planes lie up to 10.2 Å apart, so each k-point near a band edge was put on a line of 16 across the zone, at right angles to those planes. As a check, the sums were repeated with lines of half as many, and with a Fourier series that is smoother from one line to the next, each time with other random shifts. That changes the given tables of Seebeck coefficients and conductivities by 5% or less, with a coefficient's size taken as at least 86 μV/K and at most 500. Any that it changes by over 5%, or doesn't give, is null, as is an axis's coefficient wherever its conductivity is. So is any mass or power factor that rests on one, or itself changes by over 10%, or whose best doping isn't settled.", "The undoped values hang on the gap, and the coefficient above all on the assumption that electrons and holes have the same relaxation time. At 600 K they hold only for a perfect crystal, since a real one's defects can outnumber so few carriers. At 300 K so few carriers cross the gap that they aren't given.", "A Seebeck coefficient is also null where the Fermi level would lie over 0.5 eV beyond the gap, which wasn't calculated.", "The remaining notes are on the crystal's structure and ground state.", "At its size, the gap in r²SCAN+rVV10 is typically 20 to 40% too narrow, by our tests, and can be under half the real one."]}, "run_times": {"this_property": ["r²SCAN single point, 2 runs (20 atoms): 10 s (24 k-points) and 25 s (72 k-points) on 4 vCPUs (Intel Xeon).", "r²SCAN single point with band energies, 2 runs (20 atoms, 48 k-points): 35 s (bands at 72 k-points) and 35 s (bands at 4 k-points) on 4 vCPUs.", "r²SCAN+SOC single point with band energies, 4 runs (20 atoms, 54 k-points): from 22 s (bands at 13 k-points) to 55 s (bands at 74 k-points) on 16 vCPUs (AMD EPYC), summing to 2.7 min.", "r²SCAN+SOC single point with band energies, 3 runs (20 atoms, 54 k-points, bands at 158 k-points): 3.7 to 8.1 min each on 16 vCPUs (Intel Xeon), summing to 17 min.", "BoltzTraP2, band interpolation and Boltzmann transport, 3 runs (20 atoms, 12 bands): from 11 s to 14 s (both of those: 590 irreducible k-points) on 4 vCPUs (AMD EPYC), summing to 36 s.", "BoltzTraP2, band interpolation and search for valleys (20 atoms, 12 bands, 122 irreducible k-points): 5 s on 4 vCPUs (AMD EPYC).", "Together these used 5.3 vCPU-hours."]}}